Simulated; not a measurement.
{"material": "amorphous SiO₂/largely crystalline HfO₂ with an oxide layer of 50% Ge and 50% Lu", "family": "dipole layers between amorphous silica and largely crystalline hafnia", "design": {"dopant": "Ge", "codopant": "Lu", "share": 50}, "added_cations_1e14_per_cm2": {"Ge": 3.63, "Lu": 3.63}, "method": "Learned potentials made this structure. NEP89 quenched the two films, and PET-MAD relaxed them, and then, with every mass set to 25 u, melted the middle of the stack at 5000 K, held it at 3200 K for 4.5 ps, cooled it to 1400 K in 9 ps and then to 100 K, and relaxed it. r²SCAN at 500 eV (PAW, Γ point, dipole correction) then relaxed it for up to 12 steps, towards 0.12 eV/Å. Atoms tagged 0 stayed where the potentials put them, and those tagged 2 moved as one body. The undoped stacks' and crystalline oxides' values were calculated beforehand in the DFT code, with the same PAW files. A threshold shift is the vacuum step of a blank, which is the same stack with a layer of HfO₂, less this stack's.", "check_against_measurements": "This method missed its check: for six elements, differences between mean shifts were 0.32 V off, where 0.25 was allowed and predicting no change gives 0.44. That supports a large change's direction, and not its size. The other quantities are unchecked. No measured shift was compared for Ge. No measured shift was compared for Lu.", "limits": "There is no silicon channel, gate metal or fixed charge, and the layer was put at the interface by hand. The potentials have no explicit long-range electrostatics. PET-MAD's energies favour large dipoles more than r²SCAN's do, so it probably exaggerates differences between layers. The slab's free faces can set its gap. The melt's height is fixed by an assumed volume for each oxide, which the added thickness mostly repeats.", "note": "This is one small glass. Its step scatters from glass to glass by 0.6 to 1.2 V, depending on the layer, so only the mean of many is a prediction. A state's shares are as the DFT code divides it among the atoms, and another division would give other shares.", "zero_of_the_shifts": "The blank only adds HfO₂ to HfO₂, which should shift nothing, yet its vacuum step lies 0.26 ± 0.05 V from that of the stack with no layer, for an unknown cause. So the zero of these shifts is unsure by about that much, and those from the blank were mostly more negative than the measured ones. This layer's mean shift is negative from the blank and positive from the stack with no layer, so the calculation doesn't show which way it moves a threshold.", "threshold_shift_of_all_cells_V": {"mean": -0.124, "standard_error": 0.075, "cells": 124, "mean_from_the_stack_with_no_layer": 0.142}, "r2SCAN": {"vacuum_step_hafnia_less_silica_eV": -0.922, "slab_gap_eV": 3.975, "highest_filled_state_shares": {"O": 0.96, "Si": 0.0, "Hf": 0.04, "Lu": 0.0, "Ge": 0.0}, "lowest_empty_state_shares": {"O": 0.58, "Si": 0.04, "Hf": 0.12, "Lu": 0.04, "Ge": 0.22}, "threshold_shift_V": -0.104, "largest_force_left_eV_per_angstrom": 0.083, "dopants": {"Ge": {"effective_coordination_number": 4.3, "oxygen_bond_angstrom": 1.781, "share_of_its_oxygens_on_Si": 0.38, "share_of_its_oxygens_on_Hf": 0.31}, "Lu": {"effective_coordination_number": 5.5, "oxygen_bond_angstrom": 2.232, "share_of_its_oxygens_on_Si": 0.33, "share_of_its_oxygens_on_Hf": 0.4}}, "Si_O_Si_bridges": 42, "oxygens_on_one_Si": 12, "O_O_bonds": 0}, "structure_from_the_learned_potentials": {"cell_angstrom": [10.5, 10.5, 29.0], "elements": "O Si O Si O O O O O O Si O Si O O O O Si O Si O O O Si O O Si O O O O Si Si Si O O Si O Si O O O O O O O Si Si Si O Si O Si Si O Si O O O O Si O Si Si O O O O O O Si O O Hf O O O O O O O Hf O O Hf O O Hf Hf Hf Hf O O O O O Hf O O O O O Hf O Hf Hf Hf O Hf O Hf Hf O O O Hf O Hf Hf O O O O Hf O O O O O O Hf O O Hf O O Hf O O Hf Hf O O O O Lu O O O O Ge Lu O Ge Ge O O O Lu O O Lu O Ge O O", "tags": "1000110001011011010110111001100111110001110011100010011110000100000001001121121222111222111222112121122121211221121121122122122221122211211222111111111111111111111111", "positions_angstrom": [[0.15, 7.731, 15.362], [8.499, 0.38, 6.523], [6.005, 5.307, 8.115], [9.253, 5.872, 7.058], [9.399, 10.46, 11.826], [6.91, 4.096, 10.179], [2.183, 1.842, 8.304], [8.112, 10.235, 7.966], [0.698, 2.908, 6.383], [6.008, 8.88, 9.291], [9.8, 2.844, 7.23], [8.265, 6.448, 10.804], [0.976, 1.781, 9.451], [5.594, 0.103, 7.497], [2.426, 5.483, 10.839], [7.956, 1.214, 13.644], [1.512, 9.627, 7.972], [5.872, 0.142, 11.421], [10.091, 1.973, 8.567], [9.569, 6.865, 9.895], [4.412, 4.219, 9.886], [7.318, 10.379, 5.511], [6.508, 0.762, 10.025], [4.023, 5.39, 10.974], [5.46, 1.454, 12.276], [7.854, 5.862, 6.226], [1.434, 7.113, 6.209], [0.909, 0.378, 10.347], [3.092, 8.454, 9.828], [1.994, 0.681, 5.943], [9.397, 4.352, 7.597], [0.188, 9.67, 11.24], [9.702, 4.36, 13.334], [1.051, 4.637, 10.972], [8.622, 9.13, 14.058], [4.656, 9.598, 11.304], [5.011, 2.874, 6.308], [5.503, 6.865, 6.008], [4.252, 7.87, 6.016], [6.957, 9.739, 12.237], [0.972, 9.1, 12.576], [1.148, 3.115, 10.371], [9.069, 6.907, 8.321], [4.816, 9.271, 5.3], [10.206, 8.328, 10.37], [4.809, 6.815, 10.653], [7.586, 5.039, 11.358], [2.5, 8.381, 8.364], [2.096, 2.129, 6.699], [8.59, 2.023, 6.501], [4.707, 8.388, 10.197], [5.71, 4.23, 5.727], [5.738, 3.947, 8.991], [6.052, 0.329, 16.325], [5.491, 1.361, 15.111], [8.305, 10.277, 12.976], [0.053, 5.596, 10.108], [1.685, 7.072, 7.828], [0.053, 6.23, 6.09], [9.991, 10.393, 6.217], [1.025, 9.971, 6.442], [4.255, 4.931, 12.506], [6.66, 10.376, 8.678], [6.28, 5.552, 6.514], [3.852, 8.416, 7.482], [5.303, 1.534, 5.426], [3.381, 3.003, 6.274], [5.571, 2.79, 7.853], [1.128, 8.597, 5.614], [0.629, 4.512, 12.534], [5.718, 0.02, 5.874], [2.946, 6.941, 5.523], [1.499, 5.085, 20.022], [10.063, 0.891, 19.434], [6.479, 9.288, 21.88], [8.03, 4.716, 16.332], [5.016, 2.673, 19.725], [6.476, 4.041, 21.882], [4.693, 5.243, 20.066], [8.229, 3.715, 23.693], [8.229, 8.966, 23.693], [4.727, 5.155, 22.175], [10.073, 6.422, 18.418], [2.595, 1.11, 18.669], [1.617, 0.699, 16.817], [9.978, 9.289, 21.877], [1.235, 1.272, 23.64], [8.227, 10.404, 22.167], [4.231, 3.016, 16.599], [6.364, 4.186, 19.27], [10.156, 4.488, 19.291], [9.981, 1.314, 21.686], [4.729, 1.272, 23.639], [2.975, 4.042, 21.882], [8.024, 7.269, 16.128], [7.528, 2.563, 18.633], [4.729, 10.402, 22.168], [4.648, 10.49, 20.137], [1.226, 3.712, 23.7], [9.746, 3.392, 14.613], [3.411, 6.651, 17.31], [6.478, 6.565, 21.69], [2.977, 7.818, 23.272], [6.562, 9.577, 18.588], [2.977, 2.566, 23.267], [3.794, 8.231, 16.233], [9.978, 2.568, 23.268], [2.736, 9.47, 17.352], [2.823, 2.792, 19.716], [1.224, 8.966, 23.694], [1.228, 5.153, 22.175], [10.168, 7.977, 19.645], [10.213, 4.02, 17.417], [2.98, 1.319, 21.68], [8.242, 4.786, 20.03], [3.117, 6.305, 19.269], [4.724, 3.713, 23.696], [6.446, 7.964, 19.638], [2.97, 9.573, 19.451], [9.981, 4.038, 21.881], [8.221, 1.276, 23.637], [8.666, 4.064, 12.082], [1.234, 6.525, 23.644], [1.227, 10.405, 22.167], [0.573, 10.246, 15.307], [2.982, 6.568, 21.688], [2.976, 9.293, 21.885], [9.978, 6.564, 21.69], [8.23, 6.524, 23.646], [8.3, 8.001, 20.21], [6.356, 0.984, 19.385], [6.476, 1.315, 21.681], [4.729, 8.962, 23.693], [6.479, 7.816, 23.272], [8.26, 0.388, 20.089], [5.736, 4.335, 17.321], [9.978, 7.821, 23.269], [1.772, 7.842, 19.575], [1.066, 10.227, 20.126], [6.476, 2.567, 23.265], [8.23, 5.154, 22.173], [4.728, 6.522, 23.65], [6.583, 6.425, 18.327], [7.679, 0.462, 16.339], [2.696, 1.924, 15.907], [8.815, 2.683, 16.438], [2.748, 8.433, 14.612], [6.681, 5.73, 12.58], [5.889, 6.256, 15.038], [5.464, 9.341, 16.025], [6.732, 5.818, 16.658], [9.856, 5.851, 16.221], [6.619, 3.586, 13.926], [1.066, 8.828, 14.335], [6.351, 1.914, 13.697], [9.31, 5.838, 13.952], [5.332, 1.232, 17.488], [9.939, 9.413, 18.289], [9.116, 9.28, 16.305], [4.25, 4.141, 15.021], [0.638, 2.656, 19.706], [7.724, 7.152, 13.95], [10.281, 1.331, 17.427], [5.368, 4.86, 13.854], [4.32, 7.974, 19.551], [3.088, 3.817, 18.084]]}, "structure_after_r2SCAN": {"cell_angstrom": [10.5, 10.5, 29.0], "elements": "O Si O Si O O O O O O Si O Si O O O O Si O Si O O O Si O O Si O O O O Si Si Si O O Si O Si O O O O O O O Si Si Si O Si O Si Si O Si O O O O Si O Si Si O O O O O O Si O O Hf O O O O O O O Hf O O Hf O O Hf Hf Hf Hf O O O O O Hf O O O O O Hf O Hf Hf Hf O Hf O Hf Hf O O O Hf O Hf Hf O O O O Hf O O O O O O Hf O O Hf O O Hf O O Hf Hf O O O O Lu O O O O Ge Lu O Ge Ge O O O Lu O O Lu O Ge O O", "tags": "1000110001011011010110111001100111110001110011100010011110000100000001001121121222111222111222112121122121211221121121122122122221122211211222111111111111111111111111", "positions_angstrom": [[0.392, 7.799, 15.137], [8.499, 0.38, 6.523], [6.005, 5.307, 8.115], [9.253, 5.872, 7.058], [9.424, 10.42, 11.553], [6.944, 4.139, 10.138], [2.183, 1.842, 8.304], [8.112, 10.235, 7.966], [0.698, 2.908, 6.383], [6.026, 8.896, 9.267], [9.8, 2.844, 7.23], [8.356, 6.544, 10.776], [0.992, 1.816, 9.43], [5.594, 0.103, 7.497], [2.473, 5.574, 10.657], [8.114, 1.373, 13.306], [1.512, 9.627, 7.972], [5.877, 0.168, 11.392], [10.091, 1.973, 8.567], [9.649, 6.9, 9.842], [4.426, 4.203, 9.885], [7.318, 10.379, 5.511], [6.518, 0.785, 9.998], [4.051, 5.451, 10.886], [5.462, 1.504, 12.192], [7.854, 5.862, 6.226], [1.434, 7.113, 6.209], [1.016, 0.42, 10.289], [3.098, 8.493, 9.822], [1.994, 0.681, 5.943], [9.397, 4.352, 7.597], [0.286, 9.684, 11.094], [9.817, 4.474, 13.145], [1.13, 4.702, 10.839], [8.818, 9.278, 13.878], [4.684, 9.6, 11.291], [5.011, 2.874, 6.308], [5.503, 6.865, 6.008], [4.252, 7.87, 6.016], [6.993, 9.792, 12.205], [1.09, 9.141, 12.398], [1.191, 3.166, 10.305], [9.069, 6.907, 8.321], [4.816, 9.271, 5.3], [10.35, 8.334, 10.229], [4.858, 6.838, 10.522], [7.653, 5.116, 11.263], [2.5, 8.381, 8.364], [2.096, 2.129, 6.699], [8.59, 2.023, 6.501], [4.72, 8.417, 10.159], [5.71, 4.23, 5.727], [5.738, 3.947, 8.991], [6.36, 0.426, 16.065], [5.764, 1.516, 14.93], [8.409, 10.373, 12.781], [0.092, 5.605, 9.982], [1.685, 7.072, 7.828], [0.053, 6.23, 6.09], [9.991, 10.393, 6.217], [1.025, 9.971, 6.442], [4.268, 5.092, 12.433], [6.66, 10.376, 8.678], [6.28, 5.552, 6.514], [3.852, 8.416, 7.482], [5.303, 1.534, 5.426], [3.381, 3.003, 6.274], [5.571, 2.79, 7.853], [1.128, 8.597, 5.614], [0.762, 4.627, 12.403], [5.718, 0.02, 5.874], [2.946, 6.941, 5.523], [1.85, 5.24, 19.715], [10.446, 1.004, 19.128], [6.859, 9.422, 21.548], [8.26, 4.818, 16.086], [5.377, 2.794, 19.406], [6.857, 4.176, 21.55], [5.044, 5.355, 19.756], [8.61, 3.85, 23.36], [8.609, 9.101, 23.361], [5.107, 5.29, 21.843], [10.418, 6.539, 18.103], [2.98, 1.242, 18.33], [1.95, 0.789, 16.52], [10.358, 9.424, 21.545], [1.616, 1.407, 23.308], [8.608, 10.539, 21.835], [4.509, 3.086, 16.398], [6.717, 4.323, 18.975], [10.52, 4.619, 18.996], [10.361, 1.449, 21.354], [5.11, 1.407, 23.307], [3.356, 4.177, 21.55], [8.253, 7.375, 15.874], [7.86, 2.692, 18.285], [5.11, 10.538, 21.836], [5.038, 10.593, 19.81], [1.606, 3.848, 23.368], [9.908, 3.515, 14.413], [3.764, 6.77, 17.003], [6.858, 6.7, 21.358], [3.358, 7.954, 22.94], [6.961, 9.689, 18.233], [3.358, 2.701, 22.935], [4.148, 8.291, 15.876], [10.359, 2.703, 22.936], [3.123, 9.572, 16.999], [3.167, 2.899, 19.439], [1.604, 9.101, 23.362], [1.608, 5.288, 21.843], [10.544, 8.072, 19.332], [10.493, 4.121, 17.144], [3.361, 1.454, 21.348], [8.614, 4.9, 19.718], [3.482, 6.419, 18.952], [5.104, 3.848, 23.364], [6.822, 8.112, 19.34], [3.357, 9.683, 19.096], [10.362, 4.173, 21.549], [8.601, 1.411, 23.305], [8.778, 4.15, 11.914], [1.614, 6.66, 23.312], [1.607, 10.54, 21.835], [0.871, 10.308, 15.063], [3.363, 6.704, 21.356], [3.357, 9.428, 21.553], [10.358, 6.699, 21.358], [8.61, 6.659, 23.314], [8.677, 8.14, 19.915], [6.724, 1.107, 19.076], [6.857, 1.45, 21.349], [5.11, 9.097, 23.361], [6.859, 7.951, 22.94], [8.633, 0.527, 19.763], [5.99, 4.469, 17.066], [10.359, 7.956, 22.937], [2.146, 7.974, 19.246], [1.473, 10.378, 19.798], [6.856, 2.702, 22.933], [8.61, 5.289, 21.84], [5.109, 6.657, 23.318], [6.924, 6.527, 18.095], [7.985, 0.597, 16.048], [3.001, 2.02, 15.605], [9.055, 2.762, 16.25], [3.019, 8.464, 14.304], [6.733, 5.857, 12.433], [6.038, 6.427, 14.86], [5.795, 9.454, 15.676], [6.985, 5.946, 16.413], [10.1, 5.912, 15.927], [6.74, 3.732, 13.646], [1.326, 8.873, 14.126], [6.509, 2.059, 13.464], [9.42, 5.964, 13.711], [5.641, 1.289, 17.254], [10.316, 9.53, 18.009], [9.374, 9.362, 16.083], [4.438, 4.266, 14.877], [1.014, 2.785, 19.403], [7.856, 7.321, 13.718], [10.618, 1.449, 17.138], [5.485, 5.009, 13.69], [4.696, 8.091, 19.216], [3.381, 3.967, 17.833]]}, "run_times": ["melt and quench of 2 cells with the learned potential PET-MAD, 64 runs (166 atoms): 2,081 to 5,269 s each on 4 vCPUs (AMD EPYC, Intel Xeon).", "r²SCAN relaxation, 128 runs (166 atoms): 111 to 739 s each on 16 vCPUs (AMD EPYC, Intel Xeon).", "HSE06 single point, 4 runs (166 atoms): 415 to 2,049 s each on 16 vCPUs (AMD EPYC, Intel Xeon)."]}